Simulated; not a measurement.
{"formula": "Mg3Au4", "space_group": "R-3", "property": "Mössbauer parameters", "of": {"nucleus": "197Au"}, "method": {"name": "r²SCAN", "program": "dft", "known_error": "Those of linear gold(I) were 11 to 38% too small, and those of square-planar gold(III) up to 1.9 mm/s off, most of all where the measured one is near zero."}, "notes": ["Spin–orbit coupling is left out, which can move the gradients at and beside Au. In our tests it moved some heavy elements' by next to nothing, and Bi's in Bi₂Se₃ by over half.", "Where the asymmetry is near 1, the signs and Vzz's axis say little.", "The line was fitted to shifts from −1.47 to +2.45 mm/s, so one outside that range may be further off."], "caution": "Some of these results are doubtful; see the notes after them.", "values": {"sites": {"Au1": {"isomer_shift_mm_per_s": null, "quadrupole_splitting_mm_per_s": -2.44, "Vzz_1e21_V_per_m2": -23.0, "asymmetry": 0, "Vzz_axis": "along c (towards a neighbouring Au)"}, "Au2": {"isomer_shift_mm_per_s": null, "quadrupole_splitting_mm_per_s": -1.39, "Vzz_1e21_V_per_m2": -13.1, "asymmetry": 0, "Vzz_axis": "along c (towards a neighbouring Au)"}, "Au3": {"isomer_shift_mm_per_s": null, "quadrupole_splitting_mm_per_s": -0.22, "Vzz_1e21_V_per_m2": -1.87, "asymmetry": 0.86, "Vzz_axis": "at 41° to its shortest bond (to Mg)"}}}, "structure": {"cell": {"a": 12.304, "c": 5.618}, "sites": [["Mg", "18f", 0.0475, 0.2267, 0.1981], ["Au", "3a", 0, 0, 0], ["Au", "3b", 0, 0, 0.5], ["Au", "18f", 0.0521, 0.2565, 0.6894]], "relaxed_in": "r²SCAN", "starting_structure": "a calculated one from the Open Quantum Materials Database"}, "ground_state": {"method": "r²SCAN", "program": "dft", "energy_above_hull_meV_per_atom": 9, "magnetic_order": "none"}, "notes_on_the_results": {"notes": ["The parameters are for atoms at rest. Velocities are for the γ ray of 77.3 keV. The splitting has the sign of eQVzz, for the ground level's tabulated quadrupole moment Q of +547 mb (Stone, IAEA, INDC(NDS)-0833, 2021). A site's number counts its element's sites in the structure's order.", "At Au1 the isomer shift comes out as +3.84 mm/s.", "At Au2 the isomer shift comes out as +0.50 mm/s.", "At Au3 the isomer shift comes out as +3.85 mm/s.", "At Au3, a coarser mesh of k-points changes the quadrupole splitting by 0.04 mm/s.", "By Löwdin's projections in the DFT code, Au1's d orbitals hold 9.82 electrons, and dxy + dx²−y² − (dxz + dyz)/2 − dz² is +0.03, with z along the axis of Vzz; Au2's d orbitals hold 9.80 electrons, and dxy + dx²−y² − (dxz + dyz)/2 − dz² is +0.03, with z along the axis of Vzz; Au3's d orbitals hold 9.83 electrons, and dxy + dx²−y² − (dxz + dyz)/2 − dz² is 0.00, with z along the axis of Vzz. These counts move charge from anions to cations, so they compare only between sites with like neighbours, and to about 0.03 electron. A positive imbalance makes Vzz more positive, but uneven p orbitals, which aren't counted, often outweigh it.", "The isomer shift is against a source in Pt, from the density at the nucleus by a straight line that is fitted to the measured shifts of 12 sites. It misses those by nearly a fifth of their range, so the shift isn't given as a value."]}, "run_times": {"this_property": ["r²SCAN single point with electric field gradients (14 atoms, 896 k-points): 2.1 min on 4 vCPUs (Intel Xeon).", "r²SCAN single point with electric field gradients on a coarser k-mesh as a check (14 atoms, 432 k-points): 42 s on 4 vCPUs (Intel Xeon).", "r²SCAN single point (14 atoms, 432 k-points): 18 s on 16 vCPUs (AMD EPYC).", "Together these used 16 vCPU-minutes."]}}